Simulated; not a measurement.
{"formula": "Ba2ScPd3As4", "space_group": "P-4m2", "property": "electric field gradients and quadrupole couplings", "method": {"name": "r²SCAN", "program": "dft", "known_error": "In our tests on 74 crystals, 83 quadrupole couplings of various elements lay typically 10% from the measured ones, and within 25% four times in five, though small ones can be far off."}, "notes": ["The gradients are for atoms at rest. Vzz is the tensor's principal value of largest size. A coupling is the size of eQVzz/h, for the isotope's tabulated quadrupole moment Q (Stone, IAEA, INDC(NDS)-0833, 2021). A site's number counts its element's sites in the structure's order."], "caution": "Some of these results are doubtful; see the notes after them.", "values": {"sites": {"Ba": {"Vzz_1e21_V_per_m2": 1.41, "asymmetry": 0.87, "isotope": "137Ba", "quadrupole_coupling_size_MHz": 8.05, "highest_NQR_line_MHz": 4.5}, "Sc": {"Vzz_1e21_V_per_m2": 2.1, "asymmetry": 0.0, "isotope": "45Sc", "quadrupole_coupling_size_MHz": 11.2, "highest_NQR_line_MHz": 2.4}, "Pd1": {"Vzz_1e21_V_per_m2": null}, "Pd2": {"Vzz_1e21_V_per_m2": null}, "As1": {"Vzz_1e21_V_per_m2": -16.0, "asymmetry": 0.0, "Vzz_axis": "along c", "isotope": "75As", "quadrupole_coupling_size_MHz": 120, "highest_NQR_line_MHz": 60.2}, "As2": {"Vzz_1e21_V_per_m2": -15.4, "asymmetry": 0.0, "Vzz_axis": "along c", "isotope": "75As", "quadrupole_coupling_size_MHz": 116, "highest_NQR_line_MHz": 58.0}, "As3": {"Vzz_1e21_V_per_m2": -12.4, "asymmetry": 0.01, "Vzz_axis": "at right angles to c", "isotope": "75As", "quadrupole_coupling_size_MHz": 93.1, "highest_NQR_line_MHz": 46.5}}}, "structure": {"cell": {"a": 4.519, "c": 10.81}, "sites": [["Ba", "2g", 0, 0.5, 0.2646], ["Sc", "1a", 0, 0, 0], ["Pd", "1b", 0.5, 0.5, 0], ["Pd", "2g", 0, 0.5, 0.6067], ["As", "1c", 0.5, 0.5, 0.5], ["As", "1d", 0, 0, 0.5], ["As", "2g", 0, 0.5, 0.8631]], "relaxed_in": "r²SCAN", "starting_structure": "a calculated one from the Alexandria database"}, "ground_state": {"method": "r²SCAN", "program": "dft", "energy_above_hull_meV_per_atom": 46, "magnetic_order": "none"}, "notes_on_the_results": {"notes": ["In 10²¹ V/m², Vzz comes out as +0.49 (asymmetry 0.00) at Pd1 and −2.67 (asymmetry 0.15) at Pd2. That isn't given as a value, since it's what is left of large parts that cancel, on which our codes have disagreed.", "By Löwdin's projections, As1's p orbital along the axis of Vzz holds 1.32 electrons, and the two across it 1.08 each on average; As2's p orbital along the axis of Vzz holds 1.31 electrons, and the two across it 1.09 each on average; As3's p orbital along the axis of Vzz holds 1.38 electrons, and the two across it 1.28 each on average. These counts move charge from anions to cations, so they compare only between sites with like neighbours, and to about 0.03 electron. In our tests such counts followed large changes of a gradient, but not always those of about 10%.", "At Ba and Sc, a coarser mesh of k-points may change the gradient by up to a quarter, or by 0.04 × 10²¹ V/m² where it is small.", "Where the asymmetry is near 1, Vzz's sign and axis say little."]}, "run_times": {"this_property": ["r²SCAN single point with electric field gradients (10 atoms, 1,800 k-points): 31 s on 16 vCPUs (AMD EPYC).", "r²SCAN single point with electric field gradients (10 atoms, 784 k-points): 52 s on 4 vCPUs (AMD EPYC).", "r²SCAN single point (10 atoms, 384 k-points): 47 s on 4 vCPUs (AMD EPYC).", "Together these used 15 vCPU-minutes."]}}